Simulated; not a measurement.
{"formula": "SiO2", "space_group": "Imma", "property": "Bader charges", "method": {"name": "r²SCAN, with Bader's analysis of the density", "program": "our DFT code", "known_error": "In our tests on over 100 crystals, our DFT code's and VASP's mean charges of an element differed by 0.01 e in the median, and by about 0.3 e at most, in perchlorates, where our DFT code's match a calculation with all the electrons."}, "notes": ["A Bader charge is not an oxidation state: in a salt it's usually smaller, and in an alloy it also counts how the atoms share the space.", "Our own script averages the atoms' charges, and gives any maximum of the density on a bond between two like atoms of a non-metal or metalloid to those atoms.", "The remaining notes are on the crystal's structure and ground state.", "A crystal with this formula and space group has been made, but this one began from another, predicted structure, and needn't have the same arrangement of atoms.", "The gap in r²SCAN is typically 20 to 30% too narrow, by our tests."], "caution": "The crystal's structure or ground state is in some doubt; see the notes after the results.", "structure": {"cell": {"a": 5.247, "b": 9.526, "c": 8.895}, "sites": [["Si", "8h", 0, 0.084, 0.1555], ["O", "4a", 0, 0, 0], ["O", "4e", 0, 0.25, 0.1207], ["O", "8g", 0.25, 0.0416, 0.25]], "relaxed_in": "r²SCAN", "starting_structure": "a calculated one from the Materials Project"}, "values": {"mean_charges_e": {"Si": 3.38, "O": -1.69}, "mean_basin_volumes_Å3": {"Si": 2.7, "O": 18.4}}, "ground_state": {"method": "r²SCAN", "program": "our DFT code", "energy_above_hull_meV_per_atom": 21, "magnetic_order": "none"}, "notes_on_the_results": {"notes": ["The basins leave out 29% of the cell, where the density is under 0.001 electrons per bohr³.", "The remaining notes are on the crystal's structure and ground state.", "The crystal lies 21 meV per atom above another structure of this formula, a measured one (COD 9005017) in space group P3_221."]}, "run_times": {"this_property": ["Our DFT code, r²SCAN single point with Bader charges (12 atoms, 180 k-points): 17 s on 4 vCPUs (Intel Xeon)."]}}